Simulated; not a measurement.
{"formula": "Zr3Zn4Ga2", "space_group": "C2/m", "property": "Bader charges", "method": {"name": "r²SCAN, with Bader's analysis of the density", "program": "our DFT code", "known_error": "In our tests on over 100 crystals, our DFT code's and VASP's mean charges of an element differed by 0.01 e in the median, and by about 0.3 e at most, in perchlorates, where our DFT code's match a calculation with all the electrons."}, "notes": ["A Bader charge is not an oxidation state: in a salt it's usually smaller, and in an alloy it also counts how the atoms share the space.", "Our own script averages the atoms' charges, and gives any maximum of the density on a bond between two like atoms of a non-metal or metalloid to those atoms.", "Electrons between the atoms, as in an electride, count as an atom's unless the density has a maximum there."], "values": {"mean_charges_e": {"Zr": 1.36, "Zn": -0.59, "Ga": -0.85}, "mean_basin_volumes_Å3": {"Zr": 15.7, "Zn": 16.9, "Ga": 19.5}}, "structure": {"cell": {"a": 9.841, "b": 4.263, "c": 8.065, "beta": 114.91}, "sites": [["Zr", "2a", 0, 0, 0], ["Zr", "4i", 0.3319, 0, 0.3343], ["Zn", "4i", 0.0504, 0, 0.3859], ["Zn", "4i", 0.2751, 0, 0.9446], ["Ga", "4i", 0.3905, 0, 0.7246]], "relaxed_in": "r²SCAN", "starting_structure": "a calculated one from the Alexandria database"}, "ground_state": {"method": "r²SCAN", "program": "our DFT code", "energy_above_hull_meV_per_atom": 0, "magnetic_order": "none"}, "run_times": {"this_property": ["Our DFT code, r²SCAN single point with Bader charges (9 atoms, 576 k-points): 16 s on 16 vCPUs (AMD EPYC)."]}}